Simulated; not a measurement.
{"material": "amorphous Si₀.₉Hf₀.₁O₁.₂₂N₀.₅₂ on GaN", "family": "amorphous insulators on GaN and silicon carbide", "design": {"channel": "GaN", "host": "Si", "guest": "Hf", "share": 0.1, "nitrogen": 0.3}, "what": "one periodic stack of amorphous Si₀.₉Hf₀.₁O₁.₂₂N₀.₅₂ and GaN(0001), with two interfaces", "formula": "Ga120Hf5H18N146O62Si41", "method": "Quenched from the melt with the learned potential PET-MAD, and partly relaxed in r²SCAN with the channel's inner planes held. The barriers use this stack's line-up, HSE06 edges for the channel, and dielectric-dependent PBE0 edges for the vibrating glass. The channel is two mirrored halves, whose backs are capped with hydrogen and face each other across a gap.", "check_against_measurements": {"summary": "Barriers for holes were compared with 18 photoemission values from three groups, mostly of simple oxides on GaN. A change of insulator within one group's values was 0.63 eV off, against 1.03 eV for predicting no change, but among the metal oxides alone it was hardly better than predicting no change. Barriers for electrons failed the same check (1.6 eV off, no better than no change), and oxynitrides, the interface's own dipole and the other properties are unchecked.", "properties": {"barrier for holes": {"bar": "missed, with an error in a change of 0.63 eV, where 0.5 was allowed and predicting no change gives 1.03", "least_change_taken_as_resolved": "0.65 eV"}}, "failed": {"barrier for electrons": "an error in a change of 1.63 eV, against a bar of 0.50 and 1.60 for predicting no change"}}, "known_limit": "Against 12 measured cases on GaN and SiC, ten of this method's conduction edges were within about 0.8 eV, as often high as low. MgO's was about 3 eV too low, and that of an oxide of Al and Ti 1.5 eV too high. So a change in the barrier for electrons between insulators was no better than predicting none.", "caveats": ["By our own rule, a cell is partly crystallised if its cations' strongest Bragg peak is over half a perfect crystal's. Glassy ones have 0.15 to 0.4 of it, and some lie between.", "The hybrid's gaps of these glasses can miss those of real films by about 2 eV either way. Silica's is 9.9 eV against a measured 8.9 (Afanas'ev and Stesmans, 2000), and MgO's barriers on GaN are 2.3 eV for holes and 0.1 for electrons, against a measured 1.2 and 2.8 (Supardan and colleagues, 2019)."], "against_photoemission": "This very pair wasn't compared. In the check's SiO₂ on GaN, the barrier for holes is within 0.1 eV of the median of 2 series of measurements (whose values span 1.2 eV). Nitrogen moves the valence edge, and this design may miss by another amount.", "quench_ps": 13.8, "partly_crystallised": false, "strongest_bragg_peak_of_the_cations": 0.177, "barriers_ev": {"electrons": 2.69, "holes": 0.776}, "r2scan_gap_at_one_k_point_ev": 1.389, "largest_force_left_ev_angstrom": 0.088, "structure_from_learned_potential": {"lattice_angstrom": [[9.567, 5.524, 0.0], [-9.567, 5.524, 0.0], [0.0, 0.0, 47.309]], "sites_fractional": [["Ga", 0.0088, 0.4999, 0.5918], ["Ga", 0.1681, 0.8331, 0.5931], ["Ga", 0.0087, 0.0008, 0.5947], ["Ga", 0.1851, 0.334, 0.5957], ["Ga", 0.3436, 0.6718, 0.589], ["Ga", 0.3445, 0.1561, 0.5968], ["Ga", 0.5094, 0.51, 0.5969], ["Ga", 0.6859, 0.846, 0.593], ["Ga", 0.5061, 0.9969, 0.5923], ["Ga", 0.6775, 0.3308, 0.5911], ["Ga", 0.8398, 0.6679, 0.5941], ["Ga", 0.8437, 0.1745, 0.5923], ["N", 0.1739, 0.6698, 0.5793], ["N", 0.3382, 0.9959, 0.5792], ["N", 0.18, 0.1658, 0.5821], ["N", 0.3419, 0.5008, 0.58], ["N", 0.5131, 0.8357, 0.5778], ["N", 0.5071, 0.3361, 0.5829], ["N", 0.6733, 0.6706, 0.5806], ["N", 0.8491, 0.011, 0.579], ["N", 0.6722, 0.1613, 0.5778], ["N", 0.8421, 0.5031, 0.5793], ["N", 0.0021, 0.8338, 0.5787], ["N", 0.0142, 0.3333, 0.5797], ["Ga", 0.1672, 0.6678, 0.5379], ["Ga", 0.3336, 0.9998, 0.5384], ["Ga", 0.1681, 0.166, 0.5396], ["Ga", 0.3343, 0.4988, 0.5384], ["Ga", 0.5026, 0.8347, 0.5374], ["Ga", 0.4999, 0.3337, 0.5396], ["Ga", 0.6671, 0.667, 0.539], ["Ga", 0.8355, 0.0014, 0.5381], ["Ga", 0.6672, 0.1652, 0.5373], ["Ga", 0.8348, 0.5014, 0.5381], ["Ga", 0.9997, 0.8335, 0.5382], ["Ga", 0.002, 0.3327, 0.5383], ["N", 0.0, 0.5, 0.5246], ["N", 0.1667, 0.8333, 0.5246], ["N", 0.0, 0.0, 0.5246], ["N", 0.1667, 0.3333, 0.5246], ["N", 0.3333, 0.6667, 0.5246], ["N", 0.3333, 0.1667, 0.5246], ["N", 0.5, 0.5, 0.5246], ["N", 0.6667, 0.8333, 0.5246], ["N", 0.5, 0.0, 0.5246], ["N", 0.6667, 0.3333, 0.5246], ["N", 0.8333, 0.6667, 0.5246], ["N", 0.8333, 0.1667, 0.5246], ["Ga", 0.0, 0.5, 0.4833], ["Ga", 0.1667, 0.8333, 0.4833], ["Ga", 0.0, 0.0, 0.4833], ["Ga", 0.1667, 0.3333, 0.4833], ["Ga", 0.3333, 0.6667, 0.4833], ["Ga", 0.3333, 0.1667, 0.4833], ["Ga", 0.5, 0.5, 0.4833], ["Ga", 0.6667, 0.8333, 0.4833], ["Ga", 0.5, 0.0, 0.4833], ["Ga", 0.6667, 0.3333, 0.4833], ["Ga", 0.8333, 0.6667, 0.4833], ["Ga", 0.8333, 0.1667, 0.4833], ["N", 0.1667, 0.6667, 0.4697], ["N", 0.3333, 1.0, 0.4697], ["N", 0.1667, 0.1667, 0.4697], ["N", 0.3333, 0.5, 0.4697], ["N", 0.5, 0.8333, 0.4697], ["N", 0.5, 0.3333, 0.4697], ["N", 0.6667, 0.6667, 0.4697], ["N", 0.8333, 1.0, 0.4697], ["N", 0.6667, 0.1667, 0.4697], ["N", 0.8333, 0.5, 0.4697], ["N", 0.0, 0.8333, 0.4697], ["N", 1.0, 0.3333, 0.4697], ["Ga", 0.1667, 0.6667, 0.4284], ["Ga", 0.3333, 1.0, 0.4284], ["Ga", 0.1667, 0.1667, 0.4284], ["Ga", 0.3333, 0.5, 0.4284], ["Ga", 0.5, 0.8333, 0.4284], ["Ga", 0.5, 0.3333, 0.4284], ["Ga", 0.6667, 0.6667, 0.4284], ["Ga", 0.8333, 1.0, 0.4284], ["Ga", 0.6667, 0.1667, 0.4284], ["Ga", 0.8333, 0.5, 0.4284], ["Ga", 0.0, 0.8333, 0.4284], ["Ga", 1.0, 0.3333, 0.4284], ["N", 0.0, 0.5, 0.4148], ["N", 0.1667, 0.8333, 0.4148], ["N", 0.0, 0.0, 0.4148], ["N", 0.1667, 0.3333, 0.4148], ["N", 0.3333, 0.6667, 0.4148], ["N", 0.3333, 0.1667, 0.4148], ["N", 0.5, 0.5, 0.4148], ["N", 0.6667, 0.8333, 0.4148], ["N", 0.5, 0.0, 0.4148], ["N", 0.6667, 0.3333, 0.4148], ["N", 0.8333, 0.6667, 0.4148], ["N", 0.8333, 0.1667, 0.4148], ["Ga", 0.0, 0.5, 0.3735], ["Ga", 0.1667, 0.8333, 0.3735], ["Ga", 0.0, 0.0, 0.3735], ["Ga", 0.1667, 0.3333, 0.3735], ["Ga", 0.3333, 0.6667, 0.3735], ["Ga", 0.3333, 0.1667, 0.3735], ["Ga", 0.5, 0.5, 0.3735], ["Ga", 0.6667, 0.8333, 0.3735], ["Ga", 0.5, 0.0, 0.3735], ["Ga", 0.6667, 0.3333, 0.3735], ["Ga", 0.8333, 0.6667, 0.3735], ["Ga", 0.8333, 0.1667, 0.3735], ["N", 0.1667, 0.6667, 0.3599], ["N", 0.3333, 1.0, 0.3599], ["N", 0.1667, 0.1667, 0.3599], ["N", 0.3333, 0.5, 0.3599], ["N", 0.5, 0.8333, 0.3599], ["N", 0.5, 0.3333, 0.3599], ["N", 0.6667, 0.6667, 0.3599], ["N", 0.8333, 1.0, 0.3599], ["N", 0.6667, 0.1667, 0.3599], ["N", 0.8333, 0.5, 0.3599], ["N", 0.0, 0.8333, 0.3599], ["N", 1.0, 0.3333, 0.3599], ["H", 0.3333, 1.0, 0.3384], ["H", 0.1667, 0.1667, 0.3384], ["H", 0.3333, 0.5, 0.3384], ["H", 0.5, 0.8333, 0.3384], ["H", 0.6667, 0.6667, 0.3384], ["H", 0.6667, 0.1667, 0.3384], ["H", 0.8333, 0.5, 0.3384], ["H", 0.0, 0.8333, 0.3384], ["H", 1.0, 0.3333, 0.3384], ["Ga", 0.9969, 0.4963, 0.9977], ["Ga", 0.1712, 0.8386, 0.0006], ["Ga", 0.9838, 0.9819, 0.0013], ["Ga", 0.146, 0.3161, 0.9982], ["Ga", 0.332, 0.6637, 0.0063], ["Ga", 0.3309, 0.1659, 0.0006], ["Ga", 0.4848, 0.4908, 0.0021], ["Ga", 0.6822, 0.8324, 0.0002], ["Ga", 0.4977, 0.0036, 0.9983], ["Ga", 0.6656, 0.3353, 0.0014], ["Ga", 0.8309, 0.6799, 0.0011], ["Ga", 0.822, 0.163, 0.9997], ["N", 0.1645, 0.666, 0.0122], ["N", 0.3351, 0.0023, 0.0148], ["N", 0.1572, 0.1567, 0.0122], ["N", 0.3144, 0.4895, 0.0147], ["N", 0.5049, 0.8333, 0.0101], ["N", 0.4962, 0.3303, 0.0143], ["N", 0.6526, 0.6556, 0.0149], ["N", 0.8313, 0.0051, 0.0154], ["N", 0.6611, 0.1653, 0.0148], ["N", 0.8357, 0.5091, 0.0115], ["N", 0.0057, 0.8306, 0.0158], ["N", 0.9898, 0.3299, 0.0133], ["Ga", 0.1642, 0.6664, 0.055], ["Ga", 0.3342, 0.0008, 0.0552], ["Ga", 0.1655, 0.1655, 0.0544], ["Ga", 0.3306, 0.4972, 0.0558], ["Ga", 0.5028, 0.8358, 0.0546], ["Ga", 0.4998, 0.3323, 0.0553], ["Ga", 0.6649, 0.6651, 0.0556], ["Ga", 0.8337, 0.0018, 0.0557], ["Ga", 0.6664, 0.1662, 0.0551], ["Ga", 0.8343, 0.5017, 0.0541], ["Ga", 0.0013, 0.8333, 0.056], ["Ga", 0.9987, 0.3327, 0.0544], ["N", 0.0, 0.5, 0.0684], ["N", 0.1667, 0.8333, 0.0684], ["N", 0.0, 0.0, 0.0684], ["N", 0.1667, 0.3333, 0.0684], ["N", 0.3333, 0.6667, 0.0684], ["N", 0.3333, 0.1667, 0.0684], ["N", 0.5, 0.5, 0.0684], ["N", 0.6667, 0.8333, 0.0684], ["N", 0.5, 0.0, 0.0684], ["N", 0.6667, 0.3333, 0.0684], ["N", 0.8333, 0.6667, 0.0684], ["N", 0.8333, 0.1667, 0.0684], ["Ga", 0.0, 0.5, 0.1098], ["Ga", 0.1667, 0.8333, 0.1098], ["Ga", 0.0, 0.0, 0.1098], ["Ga", 0.1667, 0.3333, 0.1098], ["Ga", 0.3333, 0.6667, 0.1098], ["Ga", 0.3333, 0.1667, 0.1098], ["Ga", 0.5, 0.5, 0.1098], ["Ga", 0.6667, 0.8333, 0.1098], ["Ga", 0.5, 0.0, 0.1098], ["Ga", 0.6667, 0.3333, 0.1098], ["Ga", 0.8333, 0.6667, 0.1098], ["Ga", 0.8333, 0.1667, 0.1098], ["N", 0.1667, 0.6667, 0.1233], ["N", 0.3333, 1.0, 0.1233], ["N", 0.1667, 0.1667, 0.1233], ["N", 0.3333, 0.5, 0.1233], ["N", 0.5, 0.8333, 0.1233], ["N", 0.5, 0.3333, 0.1233], ["N", 0.6667, 0.6667, 0.1233], ["N", 0.8333, 1.0, 0.1233], ["N", 0.6667, 0.1667, 0.1233], ["N", 0.8333, 0.5, 0.1233], ["N", 0.0, 0.8333, 0.1233], ["N", 1.0, 0.3333, 0.1233], ["Ga", 0.1667, 0.6667, 0.1647], ["Ga", 0.3333, 1.0, 0.1647], ["Ga", 0.1667, 0.1667, 0.1647], ["Ga", 0.3333, 0.5, 0.1647], ["Ga", 0.5, 0.8333, 0.1647], ["Ga", 0.5, 0.3333, 0.1647], ["Ga", 0.6667, 0.6667, 0.1647], ["Ga", 0.8333, 1.0, 0.1647], ["Ga", 0.6667, 0.1667, 0.1647], ["Ga", 0.8333, 0.5, 0.1647], ["Ga", 0.0, 0.8333, 0.1647], ["Ga", 1.0, 0.3333, 0.1647], ["N", 0.0, 0.5, 0.1782], ["N", 0.1667, 0.8333, 0.1782], ["N", 0.0, 0.0, 0.1782], ["N", 0.1667, 0.3333, 0.1782], ["N", 0.3333, 0.6667, 0.1782], ["N", 0.3333, 0.1667, 0.1782], ["N", 0.5, 0.5, 0.1782], ["N", 0.6667, 0.8333, 0.1782], ["N", 0.5, 0.0, 0.1782], ["N", 0.6667, 0.3333, 0.1782], ["N", 0.8333, 0.6667, 0.1782], ["N", 0.8333, 0.1667, 0.1782], ["Ga", 0.0, 0.5, 0.2196], ["Ga", 0.1667, 0.8333, 0.2196], ["Ga", 0.0, 0.0, 0.2196], ["Ga", 0.1667, 0.3333, 0.2196], ["Ga", 0.3333, 0.6667, 0.2196], ["Ga", 0.3333, 0.1667, 0.2196], ["Ga", 0.5, 0.5, 0.2196], ["Ga", 0.6667, 0.8333, 0.2196], ["Ga", 0.5, 0.0, 0.2196], ["Ga", 0.6667, 0.3333, 0.2196], ["Ga", 0.8333, 0.6667, 0.2196], ["Ga", 0.8333, 0.1667, 0.2196], ["N", 0.1667, 0.6667, 0.2331], ["N", 0.3333, 1.0, 0.2331], ["N", 0.1667, 0.1667, 0.2331], ["N", 0.3333, 0.5, 0.2331], ["N", 0.5, 0.8333, 0.2331], ["N", 0.5, 0.3333, 0.2331], ["N", 0.6667, 0.6667, 0.2331], ["N", 0.8333, 1.0, 0.2331], ["N", 0.6667, 0.1667, 0.2331], ["N", 0.8333, 0.5, 0.2331], ["N", 0.0, 0.8333, 0.2331], ["N", 1.0, 0.3333, 0.2331], ["H", 0.3333, 1.0, 0.2547], ["H", 0.1667, 0.1667, 0.2547], ["H", 0.3333, 0.5, 0.2547], ["H", 0.5, 0.8333, 0.2547], ["H", 0.6667, 0.6667, 0.2547], ["H", 0.6667, 0.1667, 0.2547], ["H", 0.8333, 0.5, 0.2547], ["H", 0.0, 0.8333, 0.2547], ["H", 1.0, 0.3333, 0.2547], ["Si", 0.0326, 0.8237, 0.7121], ["Si", 0.7696, 0.8566, 0.8095], ["Hf", 0.9521, 0.6547, 0.899], ["N", 0.2514, 0.2195, 0.7503], ["N", 0.3836, 0.139, 0.637], ["O", 0.3781, 0.9382, 0.6823], ["O", 0.0648, 0.7005, 0.7211], ["O", 0.8752, 0.3767, 0.7565], ["O", 0.9585, 0.1903, 0.8544], ["O", 0.4738, 0.4251, 0.9126], ["N", 0.8393, 0.3569, 0.8715], ["N", 0.5282, 0.5347, 0.6399], ["N", 0.5444, 0.027, 0.7842], ["Si", 0.8352, 0.8221, 0.9398], ["Si", 0.2625, 0.2793, 0.7159], ["Hf", 0.5145, 0.7338, 0.8555], ["Si", 0.4439, 0.2471, 0.8462], ["N", 0.7382, 0.4742, 0.8274], ["O", 0.3978, 0.6917, 0.6276], ["O", 0.1208, 0.8913, 0.8254], ["Si", 0.2261, 0.0642, 0.8922], ["N", 0.4899, 0.9614, 0.6314], ["Si", 0.5777, 0.6401, 0.7663], ["O", 0.1115, 0.6289, 0.9047], ["Si", 0.6148, 0.5677, 0.9063], ["O", 0.3205, 0.1593, 0.9597], ["O", 0.5867, 0.2848, 0.8659], ["O", 0.8706, 0.3558, 0.6714], ["Si", 0.1897, 0.6914, 0.7355], ["O", 0.4312, 0.6378, 0.7595], ["O", 0.3038, 0.0109, 0.9143], ["O", 0.684, 0.6826, 0.932], ["O", 0.3226, 0.1301, 0.8649], ["O", 0.4174, 0.0837, 0.7425], ["Si", 0.6992, 0.3336, 0.8921], ["Si", 0.8671, 0.0237, 0.6471], ["Si", 0.6927, 0.5824, 0.6529], ["O", 0.8602, 0.0412, 0.6817], ["O", 0.1957, 0.1736, 0.9078], ["O", 0.9272, 0.1973, 0.6364], ["O", 0.4528, 0.1844, 0.8163], ["Si", 0.7191, 0.3088, 0.6573], ["N", 0.7815, 0.1348, 0.9596], ["O", 0.3816, 0.5833, 0.8316], ["N", 0.7222, 0.7982, 0.7743], ["O", 0.144, 0.4299, 0.6706], ["Si", 0.7348, 0.6157, 0.717], ["O", 0.2061, 0.8795, 0.963], ["N", 0.7057, 0.9043, 0.6324], ["O", 0.652, 0.414, 0.6594], ["O", 0.0206, 0.836, 0.6789], ["Si", 0.2683, 0.0721, 0.7491], ["Si", 0.867, 0.8735, 0.7528], ["O", 0.0437, 0.2753, 0.7695], ["N", 0.6975, 0.2022, 0.8202], ["N", 0.5536, 0.5281, 0.7934], ["N", 0.985, 0.9785, 0.6352], ["O", 0.2713, 0.3553, 0.6342], ["O", 0.0499, 0.4838, 0.6282], ["N", 0.1497, 0.5278, 0.7479], ["O", 0.3641, 0.6869, 0.8859], ["N", 0.6257, 0.3303, 0.7742], ["Si", 0.9667, 0.3061, 0.8774], ["O", 0.4234, 0.3787, 0.8412], ["O", 0.1284, 0.8322, 0.6306], ["N", 0.101, 0.1323, 0.8072], ["O", 0.0251, 0.4814, 0.959], ["O", 0.244, 0.0208, 0.7815], ["O", 0.9799, 0.8969, 0.7775], ["Si", 0.3309, 0.0173, 0.9482], ["Si", 0.6475, 0.0298, 0.8139], ["Si", 0.3133, 0.57, 0.7348], ["O", 0.9028, 0.019, 0.737], ["O", 0.1206, 0.4435, 0.8728], ["Si", 0.9522, 0.1214, 0.7095], ["O", 0.4083, 0.4435, 0.9675], ["Si", 0.4367, 0.8435, 0.6984], ["O", 0.5578, 0.9219, 0.8391], ["O", 0.6879, 0.3255, 0.9638], ["N", 0.8417, 0.679, 0.6348], ["Si", 0.911, 0.1379, 0.9389], ["O", 0.9449, 0.7788, 0.9271], ["N", 0.9077, 0.919, 0.8358], ["O", 0.5254, 0.9308, 0.7269], ["O", 0.3123, 0.4463, 0.7165], ["O", 0.7436, 0.3003, 0.6243], ["O", 0.2904, 0.8193, 0.7572], ["Si", 0.2139, 0.5702, 0.8947], ["N", 0.8738, 0.7704, 0.7272], ["O", 0.655, 0.2158, 0.9155], ["Si", 0.5742, 0.1903, 0.7949], ["Si", 0.7681, 0.4332, 0.7535], ["N", 0.5004, 0.7741, 0.6751], ["Si", 0.0004, 0.3672, 0.6523], ["Hf", 0.4134, 0.3151, 0.654], ["O", 0.5947, 0.1684, 0.6713], ["Si", 0.449, 0.9602, 0.7536], ["N", 0.3078, 0.6893, 0.712], ["Hf", 0.3039, 0.3224, 0.9366], ["Si", 0.7514, 0.3452, 0.8395], ["Si", 0.9954, 0.8321, 0.6448], ["Si", 0.0672, 0.389, 0.9395], ["O", 0.8087, 0.5738, 0.7729], ["O", 0.7546, 0.4787, 0.7214], ["N", 0.956, 0.2682, 0.9135], ["N", 0.0829, 0.2592, 0.9577], ["O", 0.8768, 0.9819, 0.929], ["Si", 0.9508, 0.0895, 0.8276], ["O", 0.9538, 0.2636, 0.7191], ["O", 0.377, 0.2804, 0.6947], ["Si", 0.6808, 0.4826, 0.7959], ["N", 0.4916, 0.0443, 0.959], ["O", 0.2809, 0.3928, 0.795], ["Si", 0.45, 0.0481, 0.6551], ["Si", 0.0069, 0.8586, 0.8502], ["Hf", 0.3469, 0.5604, 0.6597], ["Si", 0.5381, 0.8468, 0.6425], ["N", 0.8362, 0.8316, 0.9757], ["O", 0.7336, 0.4958, 0.9031], ["O", 0.2224, 0.483, 0.924], ["Si", 0.1704, 0.2526, 0.7797], ["O", 0.65, 0.7403, 0.8278], ["N", 0.798, 0.0263, 0.8082], ["Si", 0.0071, 0.3635, 0.747], ["O", 0.6114, 0.6542, 0.8802], ["O", 0.114, 0.1778, 0.701], ["O", 0.702, 0.6358, 0.685], ["O", 0.6029, 0.587, 0.7362], ["O", 0.1527, 0.9654, 0.7267], ["Si", 0.413, 0.4738, 0.8155], ["Si", 0.6546, 0.1787, 0.9494], ["O", 0.9337, 0.6988, 0.8608], ["O", 0.0832, 0.9332, 0.8801], ["Si", 0.1071, 0.9811, 0.7996]]}, "structure_after_r2scan": {"lattice_angstrom": [[9.567, 5.524, 0.0], [-9.567, 5.524, 0.0], [0.0, 0.0, 47.309]], "sites_fractional": [["Ga", 0.0051, 0.4997, 0.5911], ["Ga", 0.1646, 0.8333, 0.5934], ["Ga", 0.0045, 1.0, 0.5948], ["Ga", 0.1825, 0.3337, 0.5955], ["Ga", 0.3406, 0.6708, 0.589], ["Ga", 0.3414, 0.1567, 0.5961], ["Ga", 0.5067, 0.51, 0.5968], ["Ga", 0.6813, 0.8452, 0.5929], ["Ga", 0.5033, 0.9972, 0.5923], ["Ga", 0.6736, 0.3303, 0.5909], ["Ga", 0.8361, 0.6672, 0.5941], ["Ga", 0.8423, 0.1741, 0.5925], ["N", 0.1715, 0.6701, 0.5794], ["N", 0.3351, 0.9954, 0.5791], ["N", 0.1764, 0.1651, 0.5819], ["N", 0.3398, 0.5007, 0.5797], ["N", 0.5098, 0.8354, 0.5778], ["N", 0.5042, 0.336, 0.5822], ["N", 0.6707, 0.671, 0.5805], ["N", 0.8456, 0.0098, 0.579], ["N", 0.6711, 0.1617, 0.5779], ["N", 0.8383, 0.5023, 0.5791], ["N", 0.999, 0.8334, 0.5788], ["N", 0.0128, 0.3338, 0.5795], ["Ga", 0.167, 0.6681, 0.538], ["Ga", 0.3332, 0.9997, 0.5383], ["Ga", 0.1677, 0.166, 0.5396], ["Ga", 0.3341, 0.4988, 0.5384], ["Ga", 0.5023, 0.8347, 0.5375], ["Ga", 0.4996, 0.3339, 0.5396], ["Ga", 0.6668, 0.667, 0.539], ["Ga", 0.8352, 0.0014, 0.5382], ["Ga", 0.6672, 0.1652, 0.5375], ["Ga", 0.834, 0.5014, 0.5381], ["Ga", 0.9992, 0.8334, 0.5384], ["Ga", 0.002, 0.3327, 0.5383], ["N", 0.0, 0.5, 0.5246], ["N", 0.1667, 0.8333, 0.5246], ["N", 0.0, 0.0, 0.5246], ["N", 0.1667, 0.3333, 0.5246], ["N", 0.3333, 0.6667, 0.5246], ["N", 0.3333, 0.1667, 0.5246], ["N", 0.5, 0.5, 0.5246], ["N", 0.6667, 0.8333, 0.5246], ["N", 0.5, 0.0, 0.5246], ["N", 0.6667, 0.3333, 0.5246], ["N", 0.8333, 0.6667, 0.5246], ["N", 0.8333, 0.1667, 0.5246], ["Ga", 0.0, 0.5, 0.4833], ["Ga", 0.1667, 0.8333, 0.4833], ["Ga", 0.0, 0.0, 0.4833], ["Ga", 0.1667, 0.3333, 0.4833], ["Ga", 0.3333, 0.6667, 0.4833], ["Ga", 0.3333, 0.1667, 0.4833], ["Ga", 0.5, 0.5, 0.4833], ["Ga", 0.6667, 0.8333, 0.4833], ["Ga", 0.5, 0.0, 0.4833], ["Ga", 0.6667, 0.3333, 0.4833], ["Ga", 0.8333, 0.6667, 0.4833], ["Ga", 0.8333, 0.1667, 0.4833], ["N", 0.1667, 0.6667, 0.4697], ["N", 0.3333, 1.0, 0.4697], ["N", 0.1667, 0.1667, 0.4697], ["N", 0.3333, 0.5, 0.4697], ["N", 0.5, 0.8333, 0.4697], ["N", 0.5, 0.3333, 0.4697], ["N", 0.6667, 0.6667, 0.4697], ["N", 0.8333, 1.0, 0.4697], ["N", 0.6667, 0.1667, 0.4697], ["N", 0.8333, 0.5, 0.4697], ["N", 0.0, 0.8333, 0.4697], ["N", 1.0, 0.3333, 0.4697], ["Ga", 0.1667, 0.6667, 0.4284], ["Ga", 0.3333, 1.0, 0.4284], ["Ga", 0.1667, 0.1667, 0.4284], ["Ga", 0.3333, 0.5, 0.4284], ["Ga", 0.5, 0.8333, 0.4284], ["Ga", 0.5, 0.3333, 0.4284], ["Ga", 0.6667, 0.6667, 0.4284], ["Ga", 0.8333, 1.0, 0.4284], ["Ga", 0.6667, 0.1667, 0.4284], ["Ga", 0.8333, 0.5, 0.4284], ["Ga", 0.0, 0.8333, 0.4284], ["Ga", 1.0, 0.3333, 0.4284], ["N", 0.0, 0.5, 0.4148], ["N", 0.1667, 0.8333, 0.4148], ["N", 0.0, 0.0, 0.4148], ["N", 0.1667, 0.3333, 0.4148], ["N", 0.3333, 0.6667, 0.4148], ["N", 0.3333, 0.1667, 0.4148], ["N", 0.5, 0.5, 0.4148], ["N", 0.6667, 0.8333, 0.4148], ["N", 0.5, 0.0, 0.4148], ["N", 0.6667, 0.3333, 0.4148], ["N", 0.8333, 0.6667, 0.4148], ["N", 0.8333, 0.1667, 0.4148], ["Ga", 0.0, 0.5, 0.3735], ["Ga", 0.1667, 0.8333, 0.3735], ["Ga", 0.0, 0.0, 0.3735], ["Ga", 0.1667, 0.3333, 0.3735], ["Ga", 0.3333, 0.6667, 0.3735], ["Ga", 0.3333, 0.1667, 0.3735], ["Ga", 0.5, 0.5, 0.3735], ["Ga", 0.6667, 0.8333, 0.3735], ["Ga", 0.5, 0.0, 0.3735], ["Ga", 0.6667, 0.3333, 0.3735], ["Ga", 0.8333, 0.6667, 0.3735], ["Ga", 0.8333, 0.1667, 0.3735], ["N", 0.1667, 0.6667, 0.3599], ["N", 0.3333, 1.0, 0.3599], ["N", 0.1667, 0.1667, 0.3599], ["N", 0.3333, 0.5, 0.3599], ["N", 0.5, 0.8333, 0.3599], ["N", 0.5, 0.3333, 0.3599], ["N", 0.6667, 0.6667, 0.3599], ["N", 0.8333, 1.0, 0.3599], ["N", 0.6667, 0.1667, 0.3599], ["N", 0.8333, 0.5, 0.3599], ["N", 0.0, 0.8333, 0.3599], ["N", 1.0, 0.3333, 0.3599], ["H", 0.3333, 1.0, 0.3384], ["H", 0.1667, 0.1667, 0.3384], ["H", 0.3333, 0.5, 0.3384], ["H", 0.5, 0.8333, 0.3384], ["H", 0.6667, 0.6667, 0.3384], ["H", 0.6667, 0.1667, 0.3384], ["H", 0.8333, 0.5, 0.3384], ["H", 0.0, 0.8333, 0.3384], ["H", 1.0, 0.3333, 0.3384], ["Ga", 0.9962, 0.4962, 0.9974], ["Ga", 0.1689, 0.8384, 0.9999], ["Ga", 0.9809, 0.9829, 0.0006], ["Ga", 0.1489, 0.319, 0.9965], ["Ga", 0.3305, 0.6654, 0.0061], ["Ga", 0.3284, 0.1656, 0.9995], ["Ga", 0.478, 0.4879, 0.0014], ["Ga", 0.6795, 0.8326, 0.0], ["Ga", 0.4967, 0.0058, 0.9976], ["Ga", 0.664, 0.3366, 0.0012], ["Ga", 0.8283, 0.6803, 0.0003], ["Ga", 0.8205, 0.1643, 0.999], ["N", 0.1626, 0.6667, 0.0123], ["N", 0.3332, 0.0025, 0.0143], ["N", 0.1559, 0.1577, 0.0115], ["N", 0.3132, 0.4926, 0.0151], ["N", 0.5036, 0.8352, 0.0101], ["N", 0.4934, 0.3298, 0.0139], ["N", 0.6486, 0.6535, 0.0143], ["N", 0.8292, 0.0058, 0.0153], ["N", 0.6598, 0.1668, 0.0146], ["N", 0.8348, 0.5097, 0.0113], ["N", 0.0032, 0.8315, 0.0152], ["N", 0.9906, 0.3301, 0.0128], ["Ga", 0.1638, 0.6664, 0.0548], ["Ga", 0.334, 0.0011, 0.0548], ["Ga", 0.1651, 0.1657, 0.0538], ["Ga", 0.3304, 0.4976, 0.0558], ["Ga", 0.5028, 0.8362, 0.0544], ["Ga", 0.4992, 0.3321, 0.055], ["Ga", 0.6642, 0.6645, 0.0552], ["Ga", 0.8336, 0.0022, 0.0555], ["Ga", 0.6663, 0.1663, 0.0549], ["Ga", 0.8343, 0.5019, 0.0538], ["Ga", 0.0011, 0.8335, 0.0556], ["Ga", 0.999, 0.3326, 0.0539], ["N", 0.0, 0.5, 0.0684], ["N", 0.1667, 0.8333, 0.0684], ["N", 0.0, 0.0, 0.0684], ["N", 0.1667, 0.3333, 0.0684], ["N", 0.3333, 0.6667, 0.0684], ["N", 0.3333, 0.1667, 0.0684], ["N", 0.5, 0.5, 0.0684], ["N", 0.6667, 0.8333, 0.0684], ["N", 0.5, 0.0, 0.0684], ["N", 0.6667, 0.3333, 0.0684], ["N", 0.8333, 0.6667, 0.0684], ["N", 0.8333, 0.1667, 0.0684], ["Ga", 0.0, 0.5, 0.1098], ["Ga", 0.1667, 0.8333, 0.1098], ["Ga", 0.0, 0.0, 0.1098], ["Ga", 0.1667, 0.3333, 0.1098], ["Ga", 0.3333, 0.6667, 0.1098], ["Ga", 0.3333, 0.1667, 0.1098], ["Ga", 0.5, 0.5, 0.1098], ["Ga", 0.6667, 0.8333, 0.1098], ["Ga", 0.5, 0.0, 0.1098], ["Ga", 0.6667, 0.3333, 0.1098], ["Ga", 0.8333, 0.6667, 0.1098], ["Ga", 0.8333, 0.1667, 0.1098], ["N", 0.1667, 0.6667, 0.1233], ["N", 0.3333, 1.0, 0.1233], ["N", 0.1667, 0.1667, 0.1233], ["N", 0.3333, 0.5, 0.1233], ["N", 0.5, 0.8333, 0.1233], ["N", 0.5, 0.3333, 0.1233], ["N", 0.6667, 0.6667, 0.1233], ["N", 0.8333, 1.0, 0.1233], ["N", 0.6667, 0.1667, 0.1233], ["N", 0.8333, 0.5, 0.1233], ["N", 0.0, 0.8333, 0.1233], ["N", 1.0, 0.3333, 0.1233], ["Ga", 0.1667, 0.6667, 0.1647], ["Ga", 0.3333, 1.0, 0.1647], ["Ga", 0.1667, 0.1667, 0.1647], ["Ga", 0.3333, 0.5, 0.1647], ["Ga", 0.5, 0.8333, 0.1647], ["Ga", 0.5, 0.3333, 0.1647], ["Ga", 0.6667, 0.6667, 0.1647], ["Ga", 0.8333, 1.0, 0.1647], ["Ga", 0.6667, 0.1667, 0.1647], ["Ga", 0.8333, 0.5, 0.1647], ["Ga", 0.0, 0.8333, 0.1647], ["Ga", 1.0, 0.3333, 0.1647], ["N", 0.0, 0.5, 0.1782], ["N", 0.1667, 0.8333, 0.1782], ["N", 0.0, 0.0, 0.1782], ["N", 0.1667, 0.3333, 0.1782], ["N", 0.3333, 0.6667, 0.1782], ["N", 0.3333, 0.1667, 0.1782], ["N", 0.5, 0.5, 0.1782], ["N", 0.6667, 0.8333, 0.1782], ["N", 0.5, 0.0, 0.1782], ["N", 0.6667, 0.3333, 0.1782], ["N", 0.8333, 0.6667, 0.1782], ["N", 0.8333, 0.1667, 0.1782], ["Ga", 0.0, 0.5, 0.2196], ["Ga", 0.1667, 0.8333, 0.2196], ["Ga", 0.0, 0.0, 0.2196], ["Ga", 0.1667, 0.3333, 0.2196], ["Ga", 0.3333, 0.6667, 0.2196], ["Ga", 0.3333, 0.1667, 0.2196], ["Ga", 0.5, 0.5, 0.2196], ["Ga", 0.6667, 0.8333, 0.2196], ["Ga", 0.5, 0.0, 0.2196], ["Ga", 0.6667, 0.3333, 0.2196], ["Ga", 0.8333, 0.6667, 0.2196], ["Ga", 0.8333, 0.1667, 0.2196], ["N", 0.1667, 0.6667, 0.2331], ["N", 0.3333, 1.0, 0.2331], ["N", 0.1667, 0.1667, 0.2331], ["N", 0.3333, 0.5, 0.2331], ["N", 0.5, 0.8333, 0.2331], ["N", 0.5, 0.3333, 0.2331], ["N", 0.6667, 0.6667, 0.2331], ["N", 0.8333, 1.0, 0.2331], ["N", 0.6667, 0.1667, 0.2331], ["N", 0.8333, 0.5, 0.2331], ["N", 0.0, 0.8333, 0.2331], ["N", 1.0, 0.3333, 0.2331], ["H", 0.3333, 1.0, 0.2547], ["H", 0.1667, 0.1667, 0.2547], ["H", 0.3333, 0.5, 0.2547], ["H", 0.5, 0.8333, 0.2547], ["H", 0.6667, 0.6667, 0.2547], ["H", 0.6667, 0.1667, 0.2547], ["H", 0.8333, 0.5, 0.2547], ["H", 0.0, 0.8333, 0.2547], ["H", 1.0, 0.3333, 0.2547], ["Si", 0.0191, 0.8249, 0.7125], ["Si", 0.7564, 0.8538, 0.8097], ["Hf", 0.9477, 0.6708, 0.8965], ["N", 0.2384, 0.2229, 0.7498], ["N", 0.3758, 0.1401, 0.6363], ["O", 0.3617, 0.9336, 0.6815], ["O", 0.0507, 0.7015, 0.7215], ["O", 0.8611, 0.3799, 0.7575], ["O", 0.9452, 0.1911, 0.8533], ["O", 0.4634, 0.4232, 0.9139], ["N", 0.8226, 0.3525, 0.8699], ["N", 0.5214, 0.5318, 0.639], ["N", 0.5324, 0.0283, 0.7831], ["Si", 0.8224, 0.8223, 0.9394], ["Si", 0.2466, 0.2806, 0.7155], ["Hf", 0.5002, 0.7344, 0.8549], ["Si", 0.4252, 0.2422, 0.8469], ["N", 0.7154, 0.4654, 0.8277], ["O", 0.3894, 0.6874, 0.6275], ["O", 0.1083, 0.8876, 0.8235], ["Si", 0.2136, 0.0478, 0.8916], ["N", 0.4791, 0.9589, 0.6312], ["Si", 0.5612, 0.6381, 0.7662], ["O", 0.092, 0.6245, 0.9035], ["Si", 0.6032, 0.5667, 0.9062], ["O", 0.3128, 0.1517, 0.9587], ["O", 0.5522, 0.2803, 0.8699], ["O", 0.8563, 0.3498, 0.6715], ["Si", 0.1755, 0.6908, 0.7355], ["O", 0.416, 0.6369, 0.7586], ["O", 0.3018, 0.0049, 0.9131], ["O", 0.6705, 0.6828, 0.932], ["O", 0.2924, 0.1177, 0.8627], ["O", 0.4036, 0.0848, 0.7412], ["Si", 0.6844, 0.3371, 0.8908], ["Si", 0.8565, 0.0223, 0.647], ["Si", 0.684, 0.5808, 0.6531], ["O", 0.846, 0.0433, 0.6813], ["O", 0.1776, 0.152, 0.9082], ["O", 0.9162, 0.196, 0.6354], ["O", 0.4417, 0.1806, 0.8173], ["Si", 0.7043, 0.3052, 0.6581], ["N", 0.7773, 0.1413, 0.9591], ["O", 0.3679, 0.5842, 0.8313], ["N", 0.7066, 0.7955, 0.7744], ["O", 0.1323, 0.4311, 0.6691], ["Si", 0.7216, 0.6165, 0.7172], ["O", 0.2033, 0.8738, 0.9621], ["N", 0.6959, 0.9034, 0.6321], ["O", 0.6412, 0.4128, 0.661], ["O", 0.0088, 0.8337, 0.6791], ["Si", 0.2563, 0.0757, 0.7483], ["Si", 0.8508, 0.8743, 0.7528], ["O", 0.0267, 0.2718, 0.7686], ["N", 0.6885, 0.202, 0.8187], ["N", 0.534, 0.5249, 0.7933], ["N", 0.975, 0.9772, 0.6352], ["O", 0.2633, 0.3555, 0.634], ["O", 0.0264, 0.4821, 0.6282], ["N", 0.134, 0.5251, 0.7469], ["O", 0.3469, 0.6909, 0.8844], ["N", 0.6075, 0.3284, 0.774], ["Si", 0.9533, 0.3061, 0.8764], ["O", 0.3997, 0.3703, 0.8403], ["O", 0.1206, 0.8342, 0.6305], ["N", 0.0891, 0.1329, 0.8066], ["O", 0.0234, 0.4816, 0.9589], ["O", 0.2331, 0.0243, 0.7806], ["O", 0.9672, 0.8996, 0.7768], ["Si", 0.327, 0.0122, 0.9472], ["Si", 0.6365, 0.029, 0.8125], ["Si", 0.2982, 0.5696, 0.734], ["O", 0.8829, 0.0179, 0.7367], ["O", 0.106, 0.4444, 0.8712], ["Si", 0.9334, 0.1226, 0.7097], ["O", 0.3774, 0.4207, 0.9689], ["Si", 0.4224, 0.8423, 0.698], ["O", 0.5442, 0.9201, 0.8373], ["O", 0.6773, 0.3277, 0.9634], ["N", 0.8334, 0.6772, 0.6348], ["Si", 0.9018, 0.1388, 0.9379], ["O", 0.9323, 0.7811, 0.9268], ["N", 0.8992, 0.9195, 0.8358], ["O", 0.5113, 0.9317, 0.7262], ["O", 0.301, 0.4497, 0.7145], ["O", 0.7235, 0.2955, 0.6251], ["O", 0.2767, 0.8208, 0.7566], ["Si", 0.1989, 0.5705, 0.8935], ["N", 0.8597, 0.7723, 0.7272], ["O", 0.6544, 0.2247, 0.9151], ["Si", 0.5589, 0.1888, 0.7948], ["Si", 0.7519, 0.4333, 0.754], ["N", 0.4867, 0.772, 0.675], ["Si", 0.9857, 0.3659, 0.6518], ["Hf", 0.4032, 0.3131, 0.6542], ["O", 0.5793, 0.1642, 0.6718], ["Si", 0.4348, 0.9616, 0.7528], ["N", 0.2925, 0.6895, 0.7116], ["Hf", 0.2891, 0.3085, 0.9354], ["Si", 0.7526, 0.3482, 0.8368], ["Si", 0.9864, 0.831, 0.6451], ["Si", 0.0602, 0.3889, 0.9384], ["O", 0.7904, 0.5721, 0.7737], ["O", 0.7415, 0.4797, 0.7217], ["N", 0.9476, 0.2684, 0.9123], ["N", 0.0743, 0.2563, 0.9561], ["O", 0.8596, 0.9801, 0.9282], ["Si", 0.9397, 0.0886, 0.8272], ["O", 0.9307, 0.2628, 0.7191], ["O", 0.3581, 0.2746, 0.6945], ["Si", 0.6602, 0.4789, 0.7961], ["N", 0.489, 0.0443, 0.958], ["O", 0.2619, 0.3968, 0.7943], ["Si", 0.4368, 0.045, 0.6548], ["Si", 0.994, 0.8498, 0.8481], ["Hf", 0.3367, 0.5581, 0.6603], ["Si", 0.5277, 0.8447, 0.6426], ["N", 0.8307, 0.8328, 0.9752], ["O", 0.7252, 0.5034, 0.9014], ["O", 0.2121, 0.4834, 0.9221], ["Si", 0.1557, 0.2539, 0.7793], ["O", 0.6401, 0.7376, 0.8286], ["N", 0.7867, 0.0235, 0.8079], ["Si", 0.9893, 0.3626, 0.7471], ["O", 0.5906, 0.65, 0.8806], ["O", 0.096, 0.1828, 0.7012], ["O", 0.6915, 0.6367, 0.6849], ["O", 0.5881, 0.5872, 0.7358], ["O", 0.1396, 0.9697, 0.726], ["Si", 0.3934, 0.4705, 0.8154], ["Si", 0.6503, 0.1836, 0.9486], ["O", 0.9126, 0.6878, 0.8572], ["O", 0.0748, 0.9029, 0.88], ["Si", 0.0957, 0.983, 0.7987]]}, "definitions": "The barrier for holes is the channel's valence edge less the insulator's, and that for electrons is the insulator's conduction edge less the channel's. By our own rule, the glass's valence edge passes over one filled level for every 20 anions, which in oxides usually puts it 0.2 to 0.7 eV under the highest, and with nitrogen can put it further. Its conduction edge passes over up to as many empty levels that are spread over fewer than ten atoms.", "run_times": ["r²SCAN and HSE06 on the channel's crystal (4 atoms): 11 s on 16 vCPUs (Intel Xeon).", "melt, quench and vibrations of the glass with PET-MAD, 6 runs (115 atoms): 2,999 to 3,177 s each on 4 vCPUs (AMD EPYC).", "r²SCAN relaxation of the glass in the DFT code, 6 runs (115 atoms): 207 to 799 s each on 16 vCPUs (Intel Xeon).", "levels of the glass in the DFT code, once with HSE06 and twice with dielectric-dependent PBE0, 6 runs (115 atoms): 169 to 432 s each on 16 vCPUs (AMD EPYC, Intel Xeon).", "melt and quench of the insulator on the channel with PET-MAD, 10 runs (302 atoms): 1,277 to 2,141 s each on 16 vCPUs (AMD EPYC).", "r²SCAN relaxation of the stack in the DFT code, 10 runs (392 atoms): 553 to 1,207 s each on 16 vCPUs (Intel Xeon)."]}